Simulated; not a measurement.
{"formula": "FrRb2At3", "space_group": "P-3m1", "property": "refractive index and optical absorption", "method": {"name": "r²SCAN+rVV10 by independent particles, moved to HSE06's gap, without excitons, local fields, phonons or spin–orbit coupling", "program": "dft", "known_error": "In our tests on 54 crystals with direct gaps over 1.2 eV, it missed the refractive index measured below the gap by 3% on average, while Abbe numbers were about a quarter too high, and absorption near the edge was often only half the measured."}, "notes": ["The onsets rest on HSE06's gap, which is too narrow in such halides, and leave out excitons, which lower a real edge and so take back part of that error. In our tests on five, that gap lay from 1.5 eV under the measured edge of absorption to 0.3 above it.", "The remaining notes are on the crystal's structure and ground state.", "Nearly all the compounds of At and Fr from which the hull is built are copies of like elements' compounds, so a missing competing phase is likelier than usual.", "Spin–orbit coupling, left out unless a result names it, is strong in At. In our r²SCAN tests it raised four astatides' formation energies by 0.2 eV per At atom, lowered KAtF₄'s by as much, and narrowed the astatides' gaps by up to 0.9 eV.", "The gap in r²SCAN+rVV10 is typically 20 to 30% too narrow, by our tests.", "With spin–orbit coupling a gap in r²SCAN+rVV10 is usually too narrow, so it needn't be nearer the real one than the gap without."], "caution": "Some of these results are doubtful; see the notes after them.", "structure": {"cell": {"a": 5.381, "c": 13.306}, "sites": [["Fr", "1a", 0, 0, 0], ["Rb", "2d", "1/3", "2/3", 0.3422], ["At", "1b", 0, 0, 0.5], ["At", "2d", "1/3", "2/3", 0.8152]], "relaxed_in": "r²SCAN+rVV10", "starting_structure": "a guess, made by putting other elements into another crystal's structure, with its cell estimated from like compounds, by learned potentials and a fit to DFT's volumes"}, "values": {"refractive_index_at_long_wavelengths": 1.79, "electronic_permittivity": 3.2, "refractive_index_at_589_nm": 1.84, "refractive_index_at_589_nm_by_polarisation": {"across c": 1.84, "along c": 1.85}, "birefringence_at_long_wavelengths": 0.005, "birefringence_at_589_nm": 0.006, "abbe_number": 20, "onset_of_direct_absorption_at_1_per_μm_eV": 3.88, "onset_above_band_gap_eV": 0.03, "onset_of_direct_absorption_at_10_per_μm_eV": 4.8, "direct_absorption_at_589_nm_per_μm": 0, "efficiency_of_an_ideal_solar_cell_0.5_μm_thick_by_direct_absorption_percent": 0.1}, "ground_state": {"method": "r²SCAN+rVV10", "program": "dft", "energy_above_hull_meV_per_atom": 23, "magnetic_order": "none"}, "notes_on_the_results": {"notes": ["Every transition is moved up by 0.44 eV, which makes the least direct gap 3.85 eV, as in HSE06. That is also its band gap.", "The transition across r²SCAN+rVV10's least direct gap, at Γ, is allowed: its Kane energy 2|p|²/m is 7.88 eV, as a mean over polarisations (7.7 across c and 8.2 along c). That is summed over the 3 transitions within about 0.03 eV of the lowest.", "The polarisations' onsets lie close together: their spread, from where one reaches 1 per μm to where all do, is 0.02 eV.", "Up to 11 eV, the mean ε₂, smoothed by 0.1 eV, has peaks of 5.5 at 6.4 eV and 4.9 at 8.3 eV.", "Spin–orbit coupling, which is left out, narrows the least direct gap by 0.91 eV, and may move the onsets by as much. A solar cell's efficiency could be far from this one."]}, "run_times": {"this_property": ["HSE06 single point with band energies (6 atoms, 36 k-points, bands at 3 k-points): 17 s on 16 vCPUs (AMD EPYC).", "r²SCAN+rVV10 single point with independent-particle optics, 2 runs (6 atoms, 81 k-points): 33 s (1 k-point for the optics, 20 empty bands) and 8.7 min (54 empty bands, k·p interpolation between the k-points) on 4 vCPUs (Intel Xeon).", "Together these used 41 vCPU-minutes."]}}